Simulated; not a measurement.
{"formula": "AgNb3O8", "space_group": "Ibam", "property": "spin–orbit splittings at the band edges", "method": {"name": "r²SCAN with spin–orbit coupling", "program": "dft", "known_error": "In our tests on 11 semiconductors with no atom heavier than tellurium, r²SCAN's split-off energies were typically 5% under the measured ones (in Carrier and Wei, arXiv:cond-mat/0403409), while its gaps are usually too narrow, and its spin splittings have had only one test against measurement (Sakano et al., arXiv:1205.3005)."}, "notes": ["The bands, and so the gap, were made self-consistent with spin–orbit coupling, with no atom moved.", "The crystal has an inversion, which with time reversal keeps every level twofold, so no band's spins are split.", "Coordinates of k are in the reciprocal axes of the conventional cell.", "The remaining notes are on the crystal's structure and ground state.", "The measured crystal that matches it was made under high pressure, and may be only metastable at normal pressure.", "A real form can lie above another if it is made at high pressure or temperature. DFT can also misrank two forms, as r²SCAN puts rutile above anatase, and hcp Co above bcc.", "r²SCAN puts Cu's and Ag's filled d levels too high, so such a compound's gap is typically 0.8 to 1.5 eV too narrow, and can close."], "values": {"r²SCAN_gap_without_the_coupling_eV": 1.9, "r²SCAN_gap_with_the_coupling_eV": 1.86, "valence_top_at": "zone-boundary point k = (0, 1, 0)", "conduction_bottom_at": "near k = (0, 1, 0.21)", "valence_spin_splitting_meV": 0, "valence_spin_splitting_coefficient_α_eV_Å": 0, "conduction_spin_splitting_meV": 0, "conduction_spin_splitting_coefficient_α_eV_Å": 0}, "structure": {"cell": {"a": 7.399, "b": 10.355, "c": 7.049}, "sites": [["Ag", "4a", 0, 0, 0.25], ["Nb", "4b", 0.5, 0, 0.25], ["Nb", "8j", 0.245, 0.2338, 0], ["O", "8j", 0.0125, 0.1682, 0], ["O", "8j", 0.1094, 0.5746, 0], ["O", "16k", 0.1925, 0.3581, 0.1994]], "relaxed_in": "r²SCAN", "starting_structure": "a measured one from the Crystallography Open Database"}, "ground_state": {"method": "r²SCAN", "program": "dft", "energy_above_hull_meV_per_atom": 9, "magnetic_order": "none"}, "notes_on_the_results": {"notes": ["Without the coupling, neither edge is a threefold level that lies clear of the other bands, so no split-off energy is given.", "The remaining notes are on the crystal's structure and ground state.", "The crystal lies 9 meV per atom above another structure of this formula, one built by analogy with a form of AgTa₃O₈, in space group P2_1/c."]}, "run_times": {"this_property": ["r²SCAN+SOC single point with band energies (24 atoms, 45 k-points, with a search for the band edges): 3.0 min on 16 vCPUs (AMD EPYC)."]}}